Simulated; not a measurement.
{"subject": "A step of wet etching: the Si–N bond of Si(OH)₃–NHSiH₃, attacked in water by HF, with 6 further water molecules", "context": "The cluster is a free molecule that stands for one site of silicon nitride, with no lattice to hold it. The etchant is met in dilute HF. Clusters and etchants are crossed systematically, so this needn't be a workable etch, and one step's rate isn't a film's etch rate.", "cluster_smiles": "O[Si:1](O)(O)[NH:2][SiH3]", "etchant_smiles": "[FH:3]", "numbered_atoms": "1 is the centre, 2 leaves it, and 3 or an atom like it attacks. Protons on N, O, S and halogens are free to move, so the names are of the starting forms.", "total_charge": 0, "method": {"search": "A learned potential (OrbMol-v2), with a correction for the solvent that we fitted to DFT, searched at random for the complexes, intermediates and saddles, with protons passing directly or by way of the other molecules. It kept only paths on which the named etchant breaks the named bond, though a water may bind the centre too, and which leave the cluster's other bonds whole. So an attack by another of the molecules, on another bond or on a capping group may be faster. Most of that search ran on a quicker network that we taught to copy the potential, which then refined the lowest. All structures are closed shells, so no path by way of radicals, or of the solid's own electrons and holes, was searched.", "structures_and_vibrations": "B3LYP-D4 in PySCF, in a C-PCM continuum of water with SMD's radii (but at least 2 Å for metals), then converged the lowest candidates, followed each saddle downhill to both its ends by relaxations in short steps, and gave the vibrations, by differences of its forces. Its basis is def2-SVP on H to F, and def2-TZVP on heavier atoms without the main groups' f functions, with diffuse functions on N, chalcogens and halogens. Every structure, vibration and energy here is from DFT or beyond. ", "energies": "Final energies are single points by PySCF, in the def2-TZVPD basis with density fitting, in SMD's continuum of water at 25 °C, with SMD18's radii for Br and I and at least 2 Å for each metal. Elements past Kr have def2's scalar-relativistic core potentials, and there is no other relativity, no spin–orbit coupling and no counterpoise correction. The second continuum is C-PCM, with 1.2 times the van der Waals radii (1.32 Å for H, and at least 2.4 Å for metals) and no surface tensions. The values in a vacuum are on the same structures. There most ions with two or more negative charges don't bind their last electrons, which only the basis holds in. CCSD(T) is a composite estimate of its basis limit in a vacuum, with ωB97M-V's solvation energy added: Hartree–Fock in quadruple zeta, MP2's correlation extrapolated from triple and quadruple zeta (both by PySCF), and Psi4's DLPNO-CCSD(T) less its local MP2 in triple zeta, with its normal cut-offs, but for a tight one on pairs and looser ones on triples. The bases are jun-cc-pV(n+d)Z for H, B to F and Al to Cl, cc-pwCVnZ for the d block, and aug-cc-pwCVnZ less its highest diffuse shell for the heavier p block, with core potentials from Cu on. The d block's outer cores and the heavier p block's d shells are correlated, and other cores are frozen. On 14 small reactions of ours, the local approximation was 0.014 eV (0.6% of their mean size) from canonical CCSD(T) on average, and at most 0.04 eV (3%), and bound every complex a little too weakly.", "charges_and_bond_orders": "Charges, Wiberg's bond orders (both in intrinsic atomic orbitals) and frontier levels are ωB97M-V's in SMD. Atoms are numbered by their lines in that point's own structure, and angles are in degrees.", "free_energies": "A free energy adds to each method's energy the zero-point and thermal terms of a rigid rotor and harmonic oscillator, with Grimme's free-rotor entropy for soft modes, at 1 mol/L. Each state is the lowest arrangement that was found for it, with no symmetry number or entropy of conformers, so values are for one bond. Changes of conformer and of hydrogen bonds, the moves of protons away from an intermediate's centre or within the reactants' and products' complexes, and a metal's uptake of water are all taken to be fast.", "barriers_and_rates": "The barrier is the largest rise in free energy along the path, from the separate reactants, their complex, or any intermediate that is reached before that rise's top. B3LYP-D4, with estimated thermal terms, judges which minima off the path are so reached. But where such a minimum seemed deep enough to raise the barrier, and its way in lay within about 30 kJ/mol of that top, ωB97M-V at 25 °C settles it for all methods. Every method's barrier is along the path that is lowest by ωB97M-V, which needn't be its own lowest. Rates are Eyring's, with no tunnelling or recrossing. The continuum is that of pure water at 25 °C at every temperature, which is a rough stand-in for a hot or concentrated bath, and its own entropy is counted in the energy. Bringing molecules together costs a gas's entropy here, so a barrier from the separate reactants probably grows too fast with temperature, by roughly 15 kJ/mol in 100 K, and these rates give no reliable activation energy."}, "known_errors": "These calculations missed their check against measurements, in every method. On 31 measured rates of molecules in water, ωB97M-V's barriers are 13 kJ/mol (17%) off on average, which is over a hundredfold in rate. It orders 49 of 53 clearly different pairs of molecules' rates rightly, but its differences are about as far off as the measured ones are large. Against 19 etch rates of Si, Ge and their compounds, each taken as one site's barrier, it's 27 kJ/mol (30%) off, and orders only 16 of 21 clear pairs rightly, so it doesn't predict selectivities. Its 22 activation energies are 30 kJ/mol (51%) too low on average. No molecule tested an oxidation, fluoride's attack on Si, or any bond of Si or Ge but Si–O, and nothing tested HfO₂, ZrO₂, a low-k film or any III–V compound but AlN. For Si–N bonds, ωB97M-V's barriers are 38 kJ/mol (40%) too low on average against six etch rates of silicon nitride, and they wrongly make it faster than silica in dilute HF. In our own tests, three new searches in place of the one, with an earlier and less thorough way of following them up, moved 102 barriers by 4 kJ/mol (6%) on average, 13 of them by over 10, and by at most 26. Converging and vibrating the structures again in a triple-zeta basis on every atom moved 21 smaller cases' barriers by 1.2 kJ/mol (1.4%) on average, and by at most 4. The forces leave out the grid's response. Adding it, on a finer grid, moved 34 structures' free energies by 0.3 kJ/mol on average (0.4% of a typical barrier), and by at most 3.", "separate_reactants": {"about": "The zero of every level is the cluster alone at 1 mol/L, and the etchant together with its waters at 1 mol/L, each in the continuum.", "cluster": {"centre": "Si2", "centre's_charge": 1.91, "centre's_neighbours": [{"atoms": "Si2–N5", "group": "NH(Si), which leaves", "length_ang": 1.702, "bond_order": 0.78, "charge": -1.22, "hydrogen_bonds_accepted": 0}, {"atoms": "Si2–O1", "group": "OH", "length_ang": 1.643, "bond_order": 0.74, "charge": -0.91, "hydrogen_bonds_accepted": 0, "angle_from_the_leaving_atom": 114}, {"atoms": "Si2–O3", "group": "OH", "length_ang": 1.643, "bond_order": 0.74, "charge": -0.91, "hydrogen_bonds_accepted": 0, "angle_from_the_leaving_atom": 103}, {"atoms": "Si2–O4", "group": "OH", "length_ang": 1.643, "bond_order": 0.74, "charge": -0.91, "hydrogen_bonds_accepted": 0, "angle_from_the_leaving_atom": 115}], "highest_filled_eV": -9.897, "lowest_empty_eV": 0.642}, "etchant_with_its_waters": {"molecules": "HF + 6 H₂O", "highest_filled_eV": -11.589}}, "mechanism": "associative: the centre takes a new group, and the bond breaks afterwards", "lowest_path_found": [{"point": "the reactants' complex", "molecules": "Si₂H₇NO₃ + F⁻ + H₃O⁺ + 5 H₂O", "free_energy_at_25_C_kJ_per_mol": {"ωB97M-V": 19.0, "PBE0-D3(BJ)": 11.6, "r²SCAN-D4": 7.7, "LC-ωPBE-D3(BJ)": 20.0, "ωB97M-V in C-PCM": 22.6}, "energy_without_thermal_terms_by_ωB97M-V_kJ_per_mol": -52.0, "centre": "Si2", "centre's_charge": 1.88, "centre's_neighbours": [{"atoms": "Si2–N5", "group": "NH(Si), which leaves", "length_ang": 1.706, "bond_order": 0.78, "charge": -1.21, "hydrogen_bonds_accepted": 0}, {"atoms": "Si2–O1", "group": "OH", "length_ang": 1.642, "bond_order": 0.76, "charge": -0.94, "hydrogen_bonds_accepted": 0, "angle_from_the_leaving_atom": 111}, {"atoms": "Si2–O3", "group": "OH", "length_ang": 1.647, "bond_order": 0.73, "charge": -0.91, "hydrogen_bonds_accepted": 1, "angle_from_the_leaving_atom": 109}, {"atoms": "Si2–O4", "group": "OH", "length_ang": 1.639, "bond_order": 0.75, "charge": -0.94, "hydrogen_bonds_accepted": 0, "angle_from_the_leaving_atom": 106}]}, {"point": "saddle 1", "what": "Between the two ends of its descents, Si2–F7 forms.", "unstable_mode_per_cm": "165i", "that_mode_mostly_changes": ["Si2–F7"], "free_energy_at_25_C_kJ_per_mol": {"ωB97M-V": 45.4, "PBE0-D3(BJ)": 52.8, "r²SCAN-D4": 41.2, "LC-ωPBE-D3(BJ)": 53.3, "ωB97M-V in C-PCM": 51.2}, "energy_without_thermal_terms_by_ωB97M-V_kJ_per_mol": -35.5, "centre": "Si2", "centre's_charge": 1.87, "centre's_neighbours": [{"atoms": "Si2–N5", "group": "NH₂(Si), which leaves", "length_ang": 1.862, "bond_order": 0.52, "charge": -0.95, "hydrogen_bonds_accepted": 0}, {"atoms": "Si2–O1", "group": "OH", "length_ang": 1.622, "bond_order": 0.8, "charge": -0.92, "hydrogen_bonds_accepted": 0, "angle_from_the_leaving_atom": 96}, {"atoms": "Si2–O3", "group": "OH", "length_ang": 1.622, "bond_order": 0.8, "charge": -0.92, "hydrogen_bonds_accepted": 0, "angle_from_the_leaving_atom": 97}, {"atoms": "Si2–O4", "group": "OH", "length_ang": 1.638, "bond_order": 0.74, "charge": -0.89, "hydrogen_bonds_accepted": 1, "angle_from_the_leaving_atom": 95}, {"atoms": "Si2–F7", "group": "F", "length_ang": 2.393, "bond_order": 0.17, "charge": -0.65, "hydrogen_bonds_accepted": 3, "angle_from_the_leaving_atom": 178}]}, {"point": "intermediate 1", "what": "an adduct", "molecules": "Si₂H₈NO₃F + 6 H₂O", "free_energy_at_25_C_kJ_per_mol": {"ωB97M-V": -12.9, "PBE0-D3(BJ)": -4.7, "r²SCAN-D4": -12.6, "LC-ωPBE-D3(BJ)": -6.7, "ωB97M-V in C-PCM": -9.3}, "energy_without_thermal_terms_by_ωB97M-V_kJ_per_mol": -95.1, "centre": "Si2", "centre's_charge": 1.89, "centre's_neighbours": [{"atoms": "Si2–N5", "group": "NH₂(Si), which leaves", "length_ang": 1.999, "bond_order": 0.4, "charge": -0.94, "hydrogen_bonds_accepted": 0}, {"atoms": "Si2–O1", "group": "OH", "length_ang": 1.664, "bond_order": 0.7, "charge": -0.9, "hydrogen_bonds_accepted": 1, "angle_from_the_leaving_atom": 87}, {"atoms": "Si2–O3", "group": "OH", "length_ang": 1.665, "bond_order": 0.7, "charge": -0.9, "hydrogen_bonds_accepted": 1, "angle_from_the_leaving_atom": 87}, {"atoms": "Si2–O4", "group": "OH", "length_ang": 1.67, "bond_order": 0.7, "charge": -0.91, "hydrogen_bonds_accepted": 0, "angle_from_the_leaving_atom": 85}, {"atoms": "Si2–F7", "group": "F", "length_ang": 1.702, "bond_order": 0.52, "charge": -0.64, "hydrogen_bonds_accepted": 0, "angle_from_the_leaving_atom": 178}]}, {"point": "saddle 2", "what": "Between the two ends of its descents, Si2–N5 breaks.", "unstable_mode_per_cm": "49i", "that_mode_mostly_changes": ["Si2–N5"], "free_energy_at_25_C_kJ_per_mol": {"ωB97M-V": -7.7, "PBE0-D3(BJ)": 1.3, "r²SCAN-D4": -9.6, "LC-ωPBE-D3(BJ)": 4.2, "ωB97M-V in C-PCM": -8.8}, "energy_without_thermal_terms_by_ωB97M-V_kJ_per_mol": -72.8, "centre": "Si2", "centre's_charge": 1.97, "centre's_neighbours": [{"atoms": "Si2–N5", "group": "NH₂(Si), which leaves", "length_ang": 2.886, "bond_order": 0.08, "charge": -1.01, "hydrogen_bonds_accepted": 0}, {"atoms": "Si2–O1", "group": "OH", "length_ang": 1.622, "bond_order": 0.77, "charge": -0.91, "hydrogen_bonds_accepted": 1, "angle_from_the_leaving_atom": 80}, {"atoms": "Si2–O3", "group": "OH", "length_ang": 1.627, "bond_order": 0.76, "charge": -0.91, "hydrogen_bonds_accepted": 1, "angle_from_the_leaving_atom": 77}, {"atoms": "Si2–O4", "group": "OH", "length_ang": 1.633, "bond_order": 0.75, "charge": -0.9, "hydrogen_bonds_accepted": 0, "angle_from_the_leaving_atom": 75}, {"atoms": "Si2–F7", "group": "F", "length_ang": 1.632, "bond_order": 0.59, "charge": -0.6, "hydrogen_bonds_accepted": 0, "angle_from_the_leaving_atom": 178}]}, {"point": "the products' complex", "molecules": "SiH₃O₃F + SiH₅N + 6 H₂O", "free_energy_at_25_C_kJ_per_mol": {"ωB97M-V": -31.8, "PBE0-D3(BJ)": -31.9, "r²SCAN-D4": -39.9, "LC-ωPBE-D3(BJ)": -20.5, "ωB97M-V in C-PCM": -30.1}, "energy_without_thermal_terms_by_ωB97M-V_kJ_per_mol": -110.0, "centre": "Si2", "centre's_charge": 1.98, "centre's_neighbours": [{"atoms": "Si2–N5", "group": "NH₂(Si), which leaves", "length_ang": 3.708, "bond_order": 0, "charge": -0.99, "hydrogen_bonds_accepted": 1}, {"atoms": "Si2–O1", "group": "OH", "length_ang": 1.612, "bond_order": 0.81, "charge": -0.94, "hydrogen_bonds_accepted": 0}, {"atoms": "Si2–O3", "group": "OH", "length_ang": 1.632, "bond_order": 0.75, "charge": -0.92, "hydrogen_bonds_accepted": 1}, {"atoms": "Si2–O4", "group": "OH", "length_ang": 1.626, "bond_order": 0.77, "charge": -0.93, "hydrogen_bonds_accepted": 1}, {"atoms": "Si2–F7", "group": "F", "length_ang": 1.611, "bond_order": 0.62, "charge": -0.59, "hydrogen_bonds_accepted": 0}]}], "barrier": {"at_25_C_kJ_per_mol": {"ωB97M-V": 45.4, "PBE0-D3(BJ)": 52.8, "r²SCAN-D4": 41.2, "LC-ωPBE-D3(BJ)": 53.3, "ωB97M-V in C-PCM": 51.2}, "range_over_the_methods_kJ_per_mol": 12.1, "that_range_as_percent_of_ωB97M-V's_barrier": 27, "by_ωB97M-V_it_runs": "from the separate reactants to saddle 1", "its_parts_by_ωB97M-V_kJ_per_mol": {"energy_in_a_vacuum": -41.0, "the_continuum": 5.5, "zero_point_energy": 22.9, "thermal_enthalpy": -3.0, "minus_T_times_entropy": 61.1}, "the_same_rise_by_the_structures'_B3LYP-D4_kJ_per_mol": 52.2}, "rates": [{"celsius": 25, "barrier_by_ωB97M-V_kJ_per_mol": 45.4, "log10_of_the_rate_per_second_with_1_mol_per_L_of_etchant": {"ωB97M-V": 4.8, "PBE0-D3(BJ)": 3.5, "r²SCAN-D4": 5.6, "LC-ωPBE-D3(BJ)": 3.5, "ωB97M-V in C-PCM": 3.8}, "log10_of_the_dilute_rate_constant_from_the_separate_reactants_by_ωB97M-V_L_per_mol_s": 4.8}, {"celsius": 80, "barrier_by_ωB97M-V_kJ_per_mol": 56.6, "log10_of_the_rate_per_second_with_1_mol_per_L_of_etchant": {"ωB97M-V": 4.5, "PBE0-D3(BJ)": 3.4, "r²SCAN-D4": 5.1, "LC-ωPBE-D3(BJ)": 3.3, "ωB97M-V in C-PCM": 3.6}}], "net_reaction": {"about": "That bond's reaction with the neutral reagent, between separate molecules in the continuum with no explicit water, each at 1 mol/L but for water, which is pure. Against eight measured equilibria, ωB97M-V's net reactions are 28 kJ/mol (109%) too favourable for the four in which HF replaces a borate's OH, and 6 (47%) off on average for the rest. Against the NBS tables (Wagman et al., J. Phys. Chem. Ref. Data 11, Suppl. 2, 1982), ωB97M-V in SMD hydrates a lone HF 14 kJ/mol (43%) too weakly, and a water 4 kJ/mol (16%) too strongly, which by itself makes the side with HF too high.", "smiles": "F + O[Si](O)(O)N[SiH3] >> N[SiH3] + O[Si](O)(O)F", "free_energy_at_25_C_kJ_per_mol": {"ωB97M-V": -71.6, "PBE0-D3(BJ)": -68.0, "r²SCAN-D4": -76.7, "LC-ωPBE-D3(BJ)": -66.6, "CCSD(T)": -71.5, "ωB97M-V in C-PCM": -73.3}, "energy_without_thermal_terms_by_ωB97M-V_kJ_per_mol": -62.4}, "other_saddles_or_held_points": {"about": "These are the structures' own B3LYP-D4 energies, with no thermal terms, above the reactants' complex. None is on the paths above.", "list": [{"between": ["intermediate 1", "an adduct"], "is_a_saddle": true, "energy_kJ_per_mol": 50.4, "changing_bonds_ang": ["N–H 1.36", "O–H 1.17"]}, {"between": ["the reactants' complex", "an adduct"], "is_a_saddle": true, "energy_kJ_per_mol": 61.0, "changing_bonds_ang": ["Si–F 2.34"]}]}, "starts_in_the_search": 9008, "series": ["Si–NHSiH₃, with NH₂ or OH on the centre, in which what changes is the number of OH groups on the centre", "Si–NHSiH₃, with OH or F on the centre, in which what changes is the number of F groups on the centre", "Si(OH)–NHSiH₃, with OH or NHSiH₃ on the centre, in which what changes is the number of NHSiH₃ groups on the centre", "Si(OH)₃ bound to N, in which what changes is the group that leaves", "Si(OH)₃ bound to SiH₃ through a bridge, in which what changes is the bridge", "Si(OH)₃–NHSiH₃ with each etchant"], "structures_ang": {"the separate cluster": ["O 0.000 -0.064 -2.437", "Si -0.489 0.270 -0.905", "O 0.130 1.678 -0.326", "O -2.114 0.338 -1.137", "N 0.019 -0.865 0.258", "Si 0.918 -0.615 1.723", "H 0.947 -0.204 -2.588", "H -0.049 2.507 -0.793", "H -2.675 0.465 -0.358", "H -0.240 -1.836 0.075", "H 2.266 -0.049 1.460", "H 1.068 -1.937 2.377", "H 0.219 0.311 2.650"], "the reactants' complex": ["O -0.736 -0.639 -2.016", "Si -1.272 0.578 -1.052", "O -0.062 1.680 -0.861", "O -1.767 0.002 0.400", "N -2.632 1.353 -1.731", "Si -4.314 1.050 -1.450", "F 3.109 -0.589 -0.179", "O 2.531 0.316 1.987", "O 1.190 -2.187 -0.865", "O 1.237 -1.518 3.269", "O -0.461 -2.231 1.277", "O 2.338 1.248 -1.888", "O 0.850 2.240 1.627", "H -0.008 -1.215 -1.672", "H 0.819 1.511 -1.307", "H -1.336 -0.815 0.755", "H -2.430 2.118 -2.377", "H -4.561 -0.410 -1.340", "H -4.822 1.683 -0.203", "H -5.086 1.601 -2.592", "H 2.788 -0.085 1.038", "H 2.027 -0.399 2.514", "H 1.886 1.096 1.843", "H 1.980 -1.629 -0.618", "H 1.536 -2.975 -1.310", "H 0.733 -1.147 4.011", "H 0.558 -1.828 2.616", "H -0.990 -3.040 1.348", "H 0.149 -2.367 0.505", "H 2.316 0.845 -2.769", "H 2.688 0.539 -1.285", "H 0.470 2.100 0.721", "H 1.270 3.114 1.601"], "saddle 1": ["O -1.942 -0.382 1.681", "Si -0.956 0.100 0.486", "O -0.673 1.682 0.268", "O 0.129 -0.961 -0.130", "N -2.193 -0.117 -0.889", "Si -2.540 -1.805 -1.484", "F 0.649 0.311 2.248", "O -0.912 -0.270 4.205", "O -1.101 1.212 -3.144", "O 3.282 0.912 -0.573", "O 1.744 2.467 1.184", "O 1.320 0.051 -2.454", "O 2.484 -1.146 1.208", "H -1.657 -0.350 2.628", "H 0.191 2.071 0.569", "H 0.973 -1.163 0.345", "H -1.862 0.441 -1.718", "H -1.456 -2.149 -2.421", "H -2.584 -2.699 -0.314", "H -3.848 -1.739 -2.167", "H -3.074 0.335 -0.605", "H -1.183 0.516 4.703", "H -0.159 0.026 3.630", "H -0.197 0.832 -3.042", "H -1.437 0.848 -3.977", "H 3.193 0.143 0.028", "H 2.678 0.693 -1.315", "H 2.340 2.039 0.523", "H 1.517 1.726 1.792", "H 0.900 -0.453 -1.721", "H 1.653 -0.620 -3.070", "H 2.792 -1.931 1.684", "H 1.929 -0.622 1.842"], "intermediate 1": ["O -1.110 0.934 -0.351", "Si -1.452 -0.677 -0.120", "O -0.250 -1.684 0.438", "O -2.860 -1.327 -0.739", "N -0.718 -0.992 -1.953", "Si -1.706 -0.433 -3.354", "F -2.129 -0.434 1.423", "O 2.706 0.895 0.269", "O 2.320 -1.744 -0.472", "O 0.420 -1.436 3.063", "O 1.028 1.994 -1.652", "O 1.344 1.104 2.570", "O -0.874 2.542 1.818", "H 1.169 -2.008 3.288", "H -0.097 -1.669 1.417", "H -3.598 -1.353 -0.113", "H 0.221 -0.579 -1.986", "H -2.603 -1.540 -3.735", "H -2.454 0.777 -2.968", "H -0.771 -0.124 -4.460", "H -0.557 -2.003 -2.035", "H 1.883 1.044 1.729", "H 2.172 1.357 -0.420", "H 2.803 -2.410 0.039", "H 2.652 -0.058 0.017", "H 0.807 -0.531 2.966", "H 0.203 1.666 -1.217", "H 1.385 -1.799 -0.152", "H 0.940 2.959 -1.675", "H -0.084 2.070 2.182", "H 1.931 1.505 3.229", "H -1.559 2.447 2.497", "H -1.161 1.507 0.457"], "saddle 2": ["O -1.350 0.885 -0.108", "Si -1.734 -0.647 0.258", "O -0.503 -1.645 0.629", "O -2.864 -1.322 -0.709", "N -0.433 -1.026 -2.291", "Si -1.402 -0.414 -3.590", "F -2.522 -0.438 1.671", "O 2.642 0.781 0.187", "O 2.075 -1.869 -0.393", "O 0.521 -1.352 3.039", "O 0.739 1.711 -1.485", "O 1.424 1.193 2.666", "O -0.845 2.550 2.050", "H 1.282 -1.939 3.167", "H -0.135 -1.572 1.564", "H -3.668 -1.650 -0.276", "H 0.461 -0.563 -2.130", "H -2.469 -1.405 -3.867", "H -2.010 0.882 -3.205", "H -0.648 -0.181 -4.855", "H -0.295 -2.035 -2.266", "H 2.265 0.933 1.084", "H 1.487 1.439 -0.885", "H 2.506 -2.515 0.187", "H 2.518 -0.183 0.019", "H 0.901 -0.439 2.982", "H -0.575 1.141 -0.692", "H 1.134 -1.859 -0.106", "H 0.751 2.680 -1.490", "H 0.625 1.760 2.497", "H 1.918 1.632 3.374", "H -0.693 3.447 1.715", "H -1.101 2.020 1.259"], "the products' complex": ["O -3.031 -0.140 0.556", "Si -1.785 0.586 1.277", "O -0.609 -0.411 1.812", "O -1.196 1.762 0.321", "N -2.525 -1.273 -1.845", "Si -2.299 -2.998 -1.657", "F -2.380 1.226 2.631", "O 0.941 -1.430 -0.094", "O 3.183 -0.129 0.657", "O 0.195 0.524 -1.935", "O 2.478 1.865 -1.176", "O 1.686 0.869 2.816", "O 1.091 2.901 0.997", "H 0.450 -0.266 -1.406", "H 0.851 0.371 2.672", "H -0.344 2.228 0.591", "H -3.283 -1.006 -2.477", "H -1.331 -3.213 -0.557", "H -3.616 -3.576 -1.301", "H -1.789 -3.677 -2.877", "H -1.688 -0.750 -2.127", "H 1.028 -2.387 -0.214", "H 1.839 -1.083 0.163", "H 2.799 0.229 1.487", "H -0.058 -0.879 1.120", "H -0.374 1.031 -1.323", "H 1.705 1.428 -1.614", "H 3.083 0.600 0.005", "H 2.975 2.316 -1.874", "H 1.391 2.312 1.724", "H 1.835 0.879 3.774", "H 1.660 2.655 0.231", "H -2.883 -0.565 -0.356"]}, "run_times": ["search by a learned potential (OrbMol-v2) plus a model of solvation (33 atoms): 1,130 s on 32 vCPUs (AMD EPYC).", "convergence of saddles, with the descents to their ends, by B3LYP-D4 in C-PCM water, in PySCF, 4 runs (33 atoms): 879 to 1,607 s each on 16 vCPUs (AMD EPYC, Intel Xeon).", "relaxation of the lowest candidates by B3LYP-D4 in C-PCM water, in PySCF, 4 runs (33 atoms): 63 to 543 s each on 16 vCPUs (AMD EPYC, Intel Xeon).", "vibrations by B3LYP-D4 in C-PCM water, in PySCF, 5 runs (33 atoms): 816 to 1,131 s each on 32 vCPUs (AMD EPYC, Intel Xeon).", "def2-TZVPD single points in PySCF, in four functionals in SMD water, and in ωB97M-V also in C-PCM and a vacuum, 8 runs (33 atoms): 640 to 1,215 s each on 8 vCPUs (AMD EPYC).", "search by a learned potential (OrbMol-v2) plus a model of solvation, 2 runs (13 to 20 atoms): 157 to 680 s each on 16 vCPUs (AMD EPYC, Intel Xeon).", "relaxation of the lowest candidates by B3LYP-D4 in C-PCM water, in PySCF, 5 runs (2 to 20 atoms): 12 to 271 s each on 4 vCPUs (AMD EPYC, Intel Xeon).", "vibrations by B3LYP-D4 in C-PCM water, in PySCF, 4 runs (2 to 13 atoms): 7 to 272 s each on 4 vCPUs (AMD EPYC).", "vibrations by B3LYP-D4 in C-PCM water, in PySCF (20 atoms): 299 s on 16 vCPUs (Intel Xeon).", "search by a learned potential (OrbMol-v2) plus a model of solvation, 3 runs (2 to 8 atoms): 11 to 142 s each on 4 vCPUs (AMD EPYC).", "def2-TZVPD single points in PySCF, in four functionals in SMD water, and in ωB97M-V also in C-PCM and a vacuum, 5 runs (2 to 20 atoms): 11 to 288 s each on 4 vCPUs (AMD EPYC)."]}